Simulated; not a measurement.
{"formula": "La2NiCuCd4", "space_group": "Amm2", "property": "relaxed structure and formation energy", "method": {"name": "r²SCAN", "program": "dft", "known_error": "On alloys and other crystals with few anions or none in our tests, it missed measured formation enthalpies by 0.05 eV per atom and volumes by 1.5% on average. Its competing phases and elements may have used any of our builds. Put on one zero, their energies agreed within 0.13 meV per atom in nine of ten, but about one magnetic run in fifty ended in another state."}, "notes": ["A learned potential took the relaxation's first steps, and DFT finished it. No distortion of lower symmetry was looked for, except any that an order of spins or orbitals brings, so the crystal may be unstable against one.", "The hull is built from a list of measured and predicted phases of these elements, in the same method. Most of those were relaxed by a learned potential and then loosely by DFT, which in a few left the potential's cell as it was.", "In our tests the cohesive energies of 22 transition metals missed by 0.4 eV per atom on average, and a compound carries its elements' errors in proportion.", "The states at the Fermi level are averaged over about 0.1 eV.", "A label such as La1 counts that element's sites, in the structure's order.", "Our list of phases has no other structure of this formula, so none was compared."], "structure": {"cell": {"a": 8.025, "b": 4.431, "c": 9.91}, "sites": [["La", "2a", 0, 0, 0], ["La", "2b", 0.5, 0, 0.1146], ["Ni", "2a", 0, 0, 0.2661], ["Cu", "2b", 0.5, 0, 0.8264], ["Cd", "4c", 0.1947, 0, 0.7048], ["Cd", "4c", 0.2998, 0, 0.4041]], "relaxed_in": "r²SCAN", "before_relaxation": {"source": "a calculated one from the Open Quantum Materials Database", "space_group": "Amm2", "cell": {"a": 8.198, "b": 4.332, "c": 10.026}, "sites": [["La", "2a", 0, 0, 0], ["La", "2b", 0.5, 0, 0.122], ["Ni", "2a", 0, 0, 0.28], ["Cu", "2b", 0.5, 0, 0.8314], ["Cd", "4c", 0.195, 0, 0.7078], ["Cd", "4c", 0.2999, 0, 0.4126]]}}, "values": {"formation_energy_eV_per_atom": -0.34, "energy_above_hull_meV_per_atom": 2, "cohesive_energy_eV_per_atom": 2.93, "band_gap_eV": 0.0, "states_at_fermi_level_per_eV_per_atom": 0.35, "unenhanced_sommerfeld_coefficient_mJ_per_K2_per_mol_of_atoms": 0.83, "density_g_per_cm3": 8.01, "volume_Å3_per_atom": 22.02, "magnetic_order": "none", "dimensions_of_bonding": 3, "is_polar": true, "nearest_neighbours_Å": {"La–Ni": 2.64, "Cu–Cd": 2.73, "Ni–Cd": 2.77, "La–Cu": 2.86}, "neighbours": {"La1": "3 Ni (1 at 2.64 and 2 at 3.21 Å) and 10 Cd (2 at 3.32, 4 at 3.39 and 4 at 3.41 Å)", "La2": "3 Cu (1 at 2.86 and 2 at 3.05 Å) and 10 Cd (2 at 3.29, 4 at 3.42 and 4 at 3.44 Å)", "Ni": "3 La (1 at 2.64 and 2 at 3.21 Å) and 6 Cd (2 at 2.77 and 4 at 2.78 Å)", "Cu": "6 Cd (2 at 2.73 and 4 at 2.84 Å) and 3 La (1 at 2.86 and 2 at 3.05 Å)", "Cd1": "1 Cu at 2.73 Å, 2 Ni at 2.78 Å, 4 Cd (2 at 3.09, 1 at 3.10 and 1 at 3.12 Å) and 5 La (1 at 3.32, 2 at 3.39 and 2 at 3.42 Å)", "Cd2": "1 Ni at 2.77 Å, 2 Cu at 2.84 Å, 4 Cd (2 at 3.09, 1 at 3.10 and 1 at 3.21 Å) and 5 La (1 at 3.29, 2 at 3.41 and 2 at 3.44 Å)"}, "lowest_mixture_of_other_formulas": [{"formula": "LaNiCd2", "space_group": "Cmcm", "share_of_atoms": 0.5, "formation_energy_eV_per_atom": -0.358, "structure_is_by_analogy": true}, {"formula": "LaCd2", "space_group": "P6/mmm", "share_of_atoms": 0.225, "formation_energy_eV_per_atom": -0.417, "structure_is_from": "the Materials Project"}, {"formula": "LaCu5Cd", "space_group": "Pnma", "share_of_atoms": 0.175, "formation_energy_eV_per_atom": -0.181, "structure_is_from": "Alexandria"}, {"formula": "LaCd3", "space_group": "Cmcm", "share_of_atoms": 0.1, "formation_energy_eV_per_atom": -0.378, "structure_is_by_analogy": true}], "energy_above_that_mixture_meV_per_atom": 2}, "notes_on_the_results": {"notes": ["The formation energy is relative to double hcp La, ferromagnetic fcc Ni, fcc Cu and hcp Cd.", "No lower state came from starting with parallel spins."]}, "run_times": {"relaxation_and_ground_state": ["The learned potential PET-OMat, first guess at the structure, which DFT may not use (8 atoms): 11 s on 4 vCPUs (AMD EPYC).", "r²SCAN single point, 5 runs (8 atoms): from 29 s (240 k-points, spin-polarised, light settings) to 60 s (540 k-points) on 4 vCPUs (Intel Xeon), summing to 3.4 min.", "r²SCAN relaxation (8 atoms, 240 k-points, 6 steps): 25 s on 16 vCPUs (Intel Xeon).", "r²SCAN single point with band energies (8 atoms, 240 k-points, bands at 222 k-points): 29 s on 16 vCPUs (Intel Xeon).", "Together these used 29 vCPU-minutes."]}}